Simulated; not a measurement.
{"formula": "Fe2B", "space_group": "I4/mcm", "property": "dilute substitutional solute", "of": {"solute": "Al"}, "method": {"name": "r²SCAN supercell, relaxed in a fixed cell and corrected for its strain", "program": "dft", "known_error": "In pure non-magnetic metals, plain r²SCAN missed 22 measured heats of solution by 0.13 eV on average and up to 0.5, 32 changes of volume by 0.6 Å³ and up to 3.8, with transition metals' the worst, and 18 bindings with a vacancy by 0.07 eV and up to 0.2, and all three heats at saturation were 0.3 to 0.7 eV too high; no compound was checked; no magnet was checked in this functional."}, "notes": ["One atom of Al took the place of one of Fe or B in a ferromagnetic supercell of 96 atoms that repeats every 10.2 Å, and the atoms were relaxed in the fixed cell. Each of two unlike sites was calculated.", "No site between the atoms was calculated. Each relaxation kept its starting symmetry, so a lower form with less would have been missed. Zero-point motion and the entropy of vibrations are left out.", "The remaining notes are on the crystal's structure and ground state.", "r²SCAN can give a metal moments that are too large, or that the real one lacks, and can choose the wrong order."], "caution": "The crystal's structure or ground state is in some doubt; see the notes after the results.", "values": {"replaces": "Fe", "heat_of_solution_from_its_element_eV": -0.08, "chemical_potential_of_the_replaced_atom_for_that_heat_from_its_element_eV": -0.19, "heat_of_solution_at_saturation_eV": 0.35, "change_of_volume_Å3_per_solute_atom": 1.0}, "structure": {"cell": {"a": 5.09, "c": 4.238}, "sites": [["Fe", "8h", 0.1675, 0.6675, 0], ["B", "4a", 0, 0, 0.25]], "relaxed_in": "r²SCAN", "starting_structure": "a measured one from the Crystallography Open Database"}, "ground_state": {"method": "r²SCAN", "program": "dft", "energy_above_hull_meV_per_atom": 0, "magnetic_order": "ferromagnetic"}, "notes_on_the_results": {"notes": ["Its heat of solution on Fe is −0.08 eV, counted from fcc Al (space group Fm-3m), so dissolving it gives off heat. That is for the growth of the host that favours the solute most, with a chemical potential, counted from the element at 0 K, of −0.19 eV for Fe, in equilibrium with solid Fe₃B₂ from OQMD. It would be 1.21 eV on B, in the growth that favours each. At saturation the heat on Fe is 0.35 eV, with chemical potentials, counted from the elements at 0 K, of −0.39 eV for Al and −0.14 eV for Fe, in equilibrium with solid Fe₂Al from Alexandria and solid Fe₂AlB₂ from the Materials Project. The higher that is, the less dissolves.", "Relaxing moves the nearest atoms: 4 B by 0.13 Å outwards on average; 3 Fe by 0.01 Å outwards on average. By the cell's stress and the host's bulk modulus, each atom of Al would swell the crystal by 1.0 Å³, or 10% of a mean atom's volume. The Al has next to no moment. It changes the crystal's net moment by −3.72 μB.", "The remaining notes are on the crystal's structure and ground state.", "Learned potentials relaxed some other structures of this formula and put them higher, and DFT didn't calculate them, so one may still be lower."]}, "run_times": {"this_property": ["Choice of a supercell: 2 s on 16 vCPUs (Intel Xeon).", "r²SCAN single point, 5 runs (spin-polarised): from 48 s (6 atoms, 3,200 k-points) to 11 min (96 atoms, 200 k-points) on 16 vCPUs, summing to 23 min.", "r²SCAN relaxation in a fixed cell, 4 runs (96 atoms, 16 k-points, spin-polarised): from 85 s (4 steps) to 3.0 min (6 steps) on 16 vCPUs (AMD EPYC), summing to 8.3 min.", "Together these used 8.3 vCPU-hours.", "Its runs, timed or not, include those on the perfect crystal, but not any shared ones behind its elements' energies and its competing phases."]}}